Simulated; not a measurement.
{"formula": "C4H11AuBIN2", "space_group": "P-1", "property": "relaxed structure and formation energy", "method": {"name": "r²SCAN+rVV10", "program": "dft", "known_error": "On molecular and organic crystals with hydrogen in our tests, none with a Hubbard U, it put 14 formation energies 0.1 eV per atom below their measured enthalpies, and made volumes 5% too small, on average. Its competing phases and elements may have used any of our builds. Put on one zero, their energies agreed within 0.13 meV per atom in nine of ten, but about one magnetic run in fifty ended in another state."}, "notes": ["The values with spin–orbit coupling rest on a further run, with no atom moved. All the others leave it out.", "The hull is built from a list of measured and predicted phases of these elements, in the same method. Most of those were relaxed by a learned potential and then loosely by DFT, which in a few left the potential's cell as it was.", "In our tests the cohesive energies of 22 transition metals missed by 0.4 eV per atom on average, and a compound carries its elements' errors in proportion.", "The formation energy leaves out zero-point energy, which matters with so much hydrogen.", "An organic compound can lie far above the hull and still keep, since its bonds change only over high barriers.", "The groups are judged by their atoms' distances, and leave out bonds to metals.", "A label such as N1 counts that element's sites, in the structure's order.", "Our list of phases has no other structure of this formula, so none was compared.", "In our tests on compounds of Rh, Ir, Pd, Pt or Au with oxygen or a halogen, the gap in r²SCAN+rVV10 was typically 30 to 50% narrower than HSE06's, which may itself be too wide.", "With spin–orbit coupling a gap in r²SCAN+rVV10 is usually too narrow, so it needn't be nearer the real one than the gap without."], "structure": {"cell": {"a": 6.022, "b": 9.093, "c": 9.406, "alpha": 113.93, "beta": 91.53, "gamma": 102.83}, "sites": [["N", "2i", 0.0576, 0.3836, 0.1725], ["N", "2i", 0.1373, 0.3821, 0.7014], ["H", "2i", 0.0469, 0.8536, 0.4658], ["H", "2i", 0.0287, 0.1551, 0.7222], ["H", "2i", 0.0952, 0.3794, 0.4776], ["H", "2i", 0.1606, 0.6262, 0.1565], ["H", "2i", 0.2331, 0.6279, 0.3677], ["H", "2i", 0.2439, 0.1602, 0.5959], ["H", "2i", 0.2504, 0.4142, 0.9278], ["H", "2i", 0.2593, 0.5731, 0.6275], ["H", "2i", 0.3605, 0.5893, 0.8862], ["H", "2i", 0.3821, 0.3993, 0.5486], ["H", "2i", 0.469, 0.4085, 0.8025], ["Au", "1a", 0, 0, 0], ["Au", "1d", 0.5, 0, 0], ["B", "2i", 0.0982, 0.5711, 0.2499], ["C", "2i", 0.0399, 0.2418, 0.1092], ["C", "2i", 0.0877, 0.1974, 0.6336], ["C", "2i", 0.2247, 0.438, 0.5804], ["C", "2i", 0.3177, 0.4538, 0.8393], ["I", "2i", 0.4869, 0.9433, 0.7073]], "relaxed_in": "r²SCAN+rVV10", "before_relaxation": {"source": "a measured one from the Crystallography Open Database", "space_group": "P-1", "cell": {"a": 6.088, "b": 9.308, "c": 9.688, "alpha": 115.97, "beta": 91.04, "gamma": 102.13}, "sites": [["N", "2i", 0.0586, 0.382, 0.1757], ["N", "2i", 0.1358, 0.3842, 0.6986], ["H", "2i", 0.0274, 0.8471, 0.4657], ["H", "2i", 0.0362, 0.1597, 0.6984], ["H", "2i", 0.1268, 0.3899, 0.4913], ["H", "2i", 0.1613, 0.6184, 0.1881], ["H", "2i", 0.2086, 0.6197, 0.3523], ["H", "2i", 0.2285, 0.1656, 0.5892], ["H", "2i", 0.2405, 0.416, 0.9133], ["H", "2i", 0.256, 0.5619, 0.6321], ["H", "2i", 0.3419, 0.5732, 0.8858], ["H", "2i", 0.3771, 0.4124, 0.5641], ["H", "2i", 0.4421, 0.4136, 0.8091], ["Au", "1a", 0, 0, 0], ["Au", "1d", 0.5, 0, 0], ["B", "2i", 0.0989, 0.5722, 0.2577], ["C", "2i", 0.0406, 0.2415, 0.1101], ["C", "2i", 0.0892, 0.1995, 0.6236], ["C", "2i", 0.2321, 0.442, 0.5871], ["C", "2i", 0.3045, 0.4526, 0.8387], ["I", "2i", 0.4874, 0.953, 0.7187]]}}, "values": {"formation_energy_eV_per_atom": -0.155, "energy_above_hull_meV_per_atom": 248, "cohesive_energy_eV_per_atom": 4.04, "band_gap_eV": 1.94, "gap_is_direct": false, "least_direct_gap_eV": 1.97, "density_g_per_cm3": 3.08, "volume_Å3_per_atom": 11.38, "magnetic_order": "none", "formation_energy_with_spin_orbit_eV_per_atom": -0.153, "band_gap_with_spin_orbit_eV": 1.76, "least_direct_gap_with_spin_orbit_eV": 1.79, "covalent_groups_of_non_metals_per_formula_unit": {"C4H11BN2": 1}, "dimensions_of_bonding": 1, "is_polar": false, "nearest_neighbours_Å": {"H–C": 1.09, "N–C": 1.16, "H–B": 1.21, "Au–C": 1.97, "Au–I": 2.58}, "neighbours": {"N1": "1 C at 1.16 Å and 1 B at 1.52 Å (C–N–B 176°)", "N2": "3 C at 1.49 Å and 1 B at 1.60 Å", "H1, H2, H3, H6, H7, H8, H9, H10 and H11": "1 C at 1.09 Å", "H4 and H5": "1 B at 1.21 Å", "Au1": "2 C at 1.97 Å (180° apart) and 2 Au at 3.01 Å", "Au2": "2 I at 2.58 Å (180° apart) and 2 Au at 3.01 Å", "B": "2 H at 1.21 Å (113° apart) and 2 N at 1.52 and 1.60 Å (N–B–N 110°)", "C1": "1 N at 1.16 Å and 1 Au at 1.97 Å (N–C–Au 178°)", "C2, C3 and C4": "3 H at 1.09 Å and 1 N at 1.49 Å", "I": "1 Au at 2.58 Å"}, "lowest_mixture_of_other_formulas": [{"formula": "CH4", "space_group": "I-43m", "share_of_atoms": 0.438, "formation_energy_eV_per_atom": -0.258, "structure_is_from": "the Materials Project"}, {"formula": "NH4I", "space_group": "P4/nmm", "share_of_atoms": 0.3, "formation_energy_eV_per_atom": -0.499, "structure_is_from": "the Materials Project"}, {"formula": "C", "share_of_atoms": 0.113}, {"formula": "BN", "space_group": "P6_3/mmc", "share_of_atoms": 0.1, "formation_energy_eV_per_atom": -1.409, "structure_is_from": "the Materials Project"}, {"formula": "Au", "share_of_atoms": 0.05}], "energy_above_that_mixture_meV_per_atom": 248}, "measured": ["Measured at 120 K: a = 6.088 Å, b = 9.308 Å, c = 9.688 Å, α = 115.97°, β = 91.04° and γ = 102.13° (Kaska et al., Acta Crystallographica E, 2004; COD 2203600). The relaxed volume is 4.9% smaller. In the measured cell, the relaxed fractional coordinates put every atom but H within 0.11 Å of its measured place, and every H within 0.35 Å. A measured place of H is often rough, above all where it was found with X-rays, which hardly see H and put it too near the atom that it is bonded to.", "Measured: volume 11.97 Å³/atom (120 K, diffraction)."], "notes_on_the_results": {"notes": ["DFT reaches this structure both by itself and after a learned potential has taken the relaxation's first steps. No distortion of lower symmetry was looked for, except any that an order of spins or orbitals brings, so the crystal may be unstable against one.", "The strongest bonds, judged by their lengths, form chains, and the shortest contact between those is H–H at 2.41 Å. Between atoms other than H it is C–C at 3.34 Å.", "The formation energy is relative to N₂ molecules, H₂ molecules, fcc Au, α-rhombohedral B, graphite and solid I₂.", "The relaxed crystal is itself among the listed phases, one from the Materials Project, and the Materials Project or the COD lists a sample in its space group.", "No moments survive from a start with parallel spins.", "The band gap is indirect, from the zone-boundary point k = (0, 0.5, −0.5) to the zone-boundary point k = (0, 0.5, 0). The least direct gap lies at the zone-boundary point k = (0, 0.5, −0.5). Here k is in the reciprocal axes of the conventional cell."]}, "run_times": {"relaxation_and_ground_state": ["The learned potential PET-MAD, first guess at the structure, which DFT may not use (40 atoms): 25 s on 4 vCPUs (AMD EPYC).", "r²SCAN+rVV10 single point, 3 runs (40 atoms): from 7 s (16 k-points) to 15 s (24 k-points, spin-polarised) on 16 vCPUs (AMD EPYC), summing to 33 s.", "r²SCAN+rVV10 relaxation, 5 runs (40 atoms): from 10 s (24 k-points, 2 steps) to 20 s (24 k-points, 10 steps) on 16 vCPUs (AMD EPYC), summing to 78 s.", "r²SCAN+rVV10 single point with band energies, 3 runs (40 atoms, 24 k-points): from 9 s (bands at 15 k-points) to 20 s (bands at 116 k-points) on 16 vCPUs (AMD EPYC), summing to 46 s.", "r²SCAN+rVV10+SOC single point with band energies, 2 runs (40 atoms, 16 k-points): 22 s (bands at 14 k-points) and 23 s (with a search for the band edges over many further k-points) on 16 vCPUs (AMD EPYC).", "Together these used 56 vCPU-minutes."]}}